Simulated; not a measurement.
{"formula": "RbWCl6", "space_group": "C2/c", "property": "altermagnetism and spin splitting", "method": {"name": "r²SCAN+U+rVV10 (U = 3 eV on W)", "program": "dft", "known_error": "Its classing of a given order agreed with a second analysis for all 137 antiferromagnets in our tests, and r²SCAN overstated the largest splitting by 40% in the one metal that we set against photoemission (Yang et al., arXiv:2405.12575)."}, "notes": ["These values belong to the calculated collinear order, which may well not be the real one, and another order would have others.", "The remaining notes are on the crystal's structure and ground state.", "The magnetic orders were compared without spin–orbit coupling, which is strong on W, and can change which is lowest.", "r²SCAN+U+rVV10 can choose the wrong magnetic order, or give one to a crystal that really has none.", "A U can give moments to a compound with one d electron that really has none, as it does the metal SrVO₃, and VO₂, whose ions really pair."], "caution": "Some of these results are doubtful; see the notes after them.", "structure": {"cell": {"a": 11.672, "b": 6.167, "c": 11.938, "beta": 101.61}, "sites": [["Rb", "4e", 0, 0.0956, 0.25], ["W", "4c", 0.25, 0.25, 0], ["Cl", "8f", 0.0783, 0.4003, 0.8962], ["Cl", "8f", 0.1475, 0.0613, 0.535], ["Cl", "8f", 0.2126, 0.4101, 0.1678]], "relaxed_in": "r²SCAN+U+rVV10 (U = 3 eV on W)", "starting_structure": "a calculated one from the Materials Project"}, "values": {"is_altermagnet": true, "largest_spin_moment_within_a_sphere_μB": 0.64, "wave_type": "d", "mean_splitting_in_the_top_1_eV_of_filled_states_eV": 0.051, "mean_splitting_in_the_bottom_1_eV_of_empty_states_eV": 0.038, "largest_splitting_in_those_filled_states_eV": 0.217, "is_clearly_below_other_sorts_of_order": false, "best_other_order_less_best_altermagnet_meV_per_magnetic_atom": -0.1}, "ground_state": {"method": "r²SCAN+U+rVV10", "program": "dft", "energy_above_hull_meV_per_atom": 0, "magnetic_order": "antiferromagnetic", "kind_of_order_is_decided_in_this_method": false}, "notes_on_the_results": {"notes": ["In the calculated order, spins are parallel out to 6.60 Å, and opposed in all of the W–W pairs at 6.72 Å and in all at 7.46 Å. The real crystal's pattern can be another.", "It is an altermagnet, of d-wave type. No translation or inversion takes one spin's atoms to the other's, but a twofold rotation does. So the two spins' bands are split, with a sign that changes across two surfaces through Γ. Of the orders that were searched, the best that isn't an altermagnet lies within 0.5 meV per W of it, which is too close to rank. That compares the best order of each sort on the structure and k-points of the search's rougher runs, and so leaves out what each gains by relaxing. An order that alternates from cell to cell is no altermagnet. For each of the 5 distinct ways to double the cell, the one that is most like this order was also run, with no atom moved from this order's own relaxed structure. The lowest of those, which alternates across the (100) planes, lies within 0.5 meV per W of it, which is too close to rank. The energy that is given for the best other order counts the lowest of the doubled cells too.", "The splittings leave out spin–orbit coupling, and are between each band and the same band of the other spin at its k-point. A mean splitting is over a mesh of 251 k-points that is skewed to keep off the planes where symmetry allows no splitting. The largest splitting found in the top 1 eV of the filled states is 0.22 eV, between −0.28 and −0.06 eV from the valence top, at the zone-boundary point k = (0.5, 0.5, −0.5). Bands are paired in order of energy, which understates a splitting where they cross. Here k is in the reciprocal axes of the conventional cell. Spin–orbit coupling can quench or turn the moments of W, so the real order is unsure.", "The remaining notes are on the crystal's structure and ground state.", "The magnetic order is undecided, since the lowest states are too close to rank with confidence.", "The gap depends on the order: in r²SCAN+U+rVV10 and on the same k-points, another state, with a net moment of 1.0 μB per formula unit, has a gap that is 0.16 eV narrower.", "The gap in r²SCAN+U+rVV10 may be too narrow, but a U on Mo or W can also open a gap in a crystal that is really a metal."]}, "run_times": {"this_property": ["r²SCAN+U+rVV10 single point with band energies (16 atoms, 98 k-points, bands at 125 k-points, spin-polarised): 63 s on 16 vCPUs (Intel Xeon).", "r²SCAN+U+rVV10 single point, 6 runs (spin-polarised): from 9 s (16 atoms, 72 k-points) to 2.0 min (32 atoms, 36 k-points) on 16 vCPUs, summing to 4.3 min.", "Together these used 86 vCPU-minutes."]}}